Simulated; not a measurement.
{"formula": "Y2SiO5", "space_group": "Pnma", "property": "effective masses", "method": {"name": "r²SCAN without spin–orbit coupling or phonons, as the bare bands' conductivity masses, averaged over each edge's carriers at 300 K", "program": "The DFT code and BoltzTraP2 26.3.1", "known_error": "We have no test on bands as narrow as its holes', whose masses depend strongly on the functional, and whose real carriers often hop as small polarons, while in our tests the electrons' masses of 12 semiconductors were 8% off HSE06's."}, "notes": ["A carrier's mass is the harmonic mean over directions.", "The distance to the next band is the least at one k-point, among the states within 0.1 eV of the edge.", "A density-of-states mass gives the effective density of states at 300 K, and can lie under the conductivity mass where a band isn't parabolic.", "Values are capped at 50 mₑ. A heavier mass is only rough, and the interpolation's noise can make it far too light.", "Coordinates of k are in the reciprocal axes of the conventional cell.", "The remaining notes are on the crystal's structure and ground state.", "The gap in r²SCAN is typically 20 to 30% too narrow, by our tests."], "caution": "The crystal's structure or ground state is in some doubt; see the notes after the results.", "structure": {"cell": {"a": 10.12, "b": 3.651, "c": 10.704}, "sites": [["Y", "4c", 0.0999, 0.25, 0.214], ["Y", "4c", 0.1395, 0.25, 0.5527], ["Si", "4c", 0.1827, 0.25, 0.8719], ["O", "4c", 0.0249, 0.25, 0.8436], ["O", "4c", 0.2228, 0.25, 0.0247], ["O", "4c", 0.2662, 0.25, 0.7342], ["O", "4c", 0.2772, 0.25, 0.3744], ["O", "4c", 0.4902, 0.25, 0.1055]], "relaxed_in": "r²SCAN", "starting_structure": "a calculated one from the Alexandria database"}, "values": {"electron_mass_mₑ": 0.77, "electron_masses_by_direction_mₑ": {"along c": 0.67, "along b": 0.75, "along a": 0.91}, "electron_density_of_states_mass_mₑ": 0.69, "effective_density_of_conduction_states_at_300_K_per_cm3": 1.4e+19, "conduction_bottom_at": "Γ", "distance_to_the_next_conduction_band_eV": 0.19, "hole_mass_mₑ": 3.2, "hole_masses_by_direction_mₑ": {"along b": 1.4, "along c": 5.0, "along a": "over 50"}, "hole_density_of_states_mass_mₑ": 8.9, "effective_density_of_valence_states_at_300_K_per_cm3": 6.7e+20, "valence_top_at": "near k = (0.08, 0.43, 0.02)", "distance_to_the_next_valence_band_eV": 0.0}, "ground_state": {"method": "r²SCAN", "program": "dft", "energy_above_hull_meV_per_atom": 80, "magnetic_order": "none"}, "notes_on_the_results": {"notes": ["Holes, whose edge lies at a point near k = (0.08, 0.43, 0.02): 1.38 mₑ along b, 4.98 along c and 69 along a, with a harmonic mean of 3.19. Their density-of-states mass, with all bands and valleys, is 8.90 mₑ. At the edge's own wavevector, the next band lies 0.03 eV lower. Among the states within 0.1 eV of the edge, that vertical distance falls to zero.", "The remaining notes are on the crystal's structure and ground state.", "The crystal lies 80 meV per atom above another structure of this formula, a measured one (COD 1542007) in space group C2/c."]}, "run_times": {"this_property": ["r²SCAN single point with band energies, 6 runs (32 atoms, 32 k-points): from 9 s (bands at 36 k-points) to 35 s (bands at 250 k-points) on 16 vCPUs (AMD EPYC), summing to 2.7 min.", "r²SCAN single point with band energies (32 atoms, 32 k-points, bands at 1 k-point): 15 s on 4 vCPUs (AMD EPYC).", "BoltzTraP2, band interpolation and Boltzmann transport (32 atoms, 8 bands, 604 irreducible k-points): 11 s on 4 vCPUs (AMD EPYC).", "Together these used 45 vCPU-minutes."]}}